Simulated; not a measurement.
{"formula": "Mg2Pd4Al3", "space_group": "C2/m", "property": "Bader charges", "method": {"name": "r²SCAN, with Bader's analysis of the density", "program": "our DFT code", "known_error": "In our tests on over 100 crystals, our DFT code's and VASP's mean charges of an element differed by 0.01 e in the median, and by about 0.3 e at most, in perchlorates, where our DFT code's match a calculation with all the electrons."}, "notes": ["Sites are numbered by element in the order of the structure's list, and are given only where an element's atoms differ by 0.05 e or more.", "A Bader charge is not an oxidation state: in a salt it's usually smaller, and in an alloy it also counts how the atoms share the space.", "Our own script averages the atoms' charges, and gives any maximum of the density on a bond between two like atoms of a non-metal or metalloid to those atoms.", "Electrons between the atoms, as in an electride, count as an atom's unless the density has a maximum there."], "structure": {"cell": {"a": 7.588, "b": 4.471, "c": 8.338, "beta": 99.19}, "sites": [["Mg", "4i", 0.3662, 0, 0.2226], ["Pd", "4i", 0.0509, 0, 0.3298], ["Pd", "4i", 0.3172, 0, 0.8972], ["Al", "2a", 0, 0, 0], ["Al", "4i", 0.2694, 0, 0.5927]], "relaxed_in": "r²SCAN", "starting_structure": "a calculated one from the Alexandria database"}, "values": {"mean_charges_e": {"Mg": 1.61, "Pd": -1.9, "Al": 1.47}, "charges_of_unlike_sites_e": {"Pd1": -2.15, "Pd2": -1.66, "Al1": 1.51, "Al2": 1.45}, "mean_basin_volumes_Å3": {"Mg": 5.4, "Pd": 25.2, "Al": 9.3}}, "ground_state": {"method": "r²SCAN", "program": "our DFT code", "energy_above_hull_meV_per_atom": 59, "magnetic_order": "none"}, "run_times": {"this_property": ["Our DFT code, r²SCAN single point with Bader charges (9 atoms, 605 k-points): 15 s on 16 vCPUs (AMD EPYC)."]}}